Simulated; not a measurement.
{"formula": "Tl3BS3", "space_group": "P2_1/m", "property": "point defect", "of": {"defect": "Be on B's site"}, "method": {"name": "r²SCAN supercell at one k-point, searched from several starting structures in PBEsol, corrected for its size, and set against HSE06's band edges", "program": "VASP 6.6.1, with our DFT code for the band edges and the permittivity, and pydefect 0.10.1 for the correction", "known_error": "Twenty-four acceptors' levels were 0.26 eV from measured ones on average, and mostly too deep; formation energies were 0.5 eV off for Schottky and Frenkel pairs, nearly all in halides, and a like calculation of neutral oxygen vacancies was 0.8 eV off."}, "notes": ["Charges from +1 to −1 were calculated, in a supercell of 56 atoms whose images lie 11.9 Å apart. There, at one mean-value k-point, away from Γ, VASP relaxed nine defect structures with PBEsol, and then, with r²SCAN, the best at each charge that the defect held. A relaxation stops, often at its first step in the second functional, once it is predicted to gain under 4 meV more in the first or 8 meV in the second, and that gain is counted. One that runs out of steps may have up to 50 meV left. The size correction (after Kumagai and Oba) uses a static permittivity of 22 to 26 by axis.", "This Be has no valence electron left to give once the defect's charge is −1, so at +1 the further holes are on the host's atoms. Only the nearest neighbours are listed, so longer bonds may be left out.", "The remaining notes are on the crystal's structure and ground state.", "The gap in r²SCAN is typically 20 to 30% too narrow, by our tests.", "With spin–orbit coupling a gap in r²SCAN is usually too narrow, so it needn't be nearer the real one than the gap without."], "caution": "Some of these results are doubtful; see the notes after them.", "values": {"host_band_gap_eV": 1.76, "stable_charges": [1, -1], "further_charges_may_be_stable": true, "transition_levels": [{"charges": "+1/-1", "above_valence_band_eV": 0.12, "below_conduction_band_eV": 1.64}], "formation_energy_with_fermi_level_at_valence_band_top_eV": {"+1": 1.0, "-1": 1.24}, "formation_energy_with_fermi_level_in_mid_gap_eV": 0.36, "growth_for_these_energies": {"favours_the_defect": "most", "chemical_potentials_from_elements_at_0_K_eV": {"Be": -2.39, "B": -1.6}, "in_equilibrium_with": ["solid Tl₂S from the Materials Project", "solid BeS from the Materials Project", "solid Tl₄S₃ from the Materials Project"]}}, "structure": {"cell": {"a": 5.581, "b": 9.807, "c": 6.716, "beta": 97.71}, "sites": [["Tl", "2e", 0.1675, 0.25, 0.0168], ["Tl", "4f", 0.2772, 0.5517, 0.6728], ["B", "2e", 0.6102, 0.25, 0.7393], ["S", "2e", 0.3252, 0.25, 0.5713], ["S", "4f", 0.2497, 0.5881, 0.178]], "relaxed_in": "r²SCAN", "starting_structure": "a measured one from the Crystallography Open Database"}, "ground_state": {"method": "r²SCAN", "program": "our DFT code", "energy_above_hull_meV_per_atom": 0, "magnetic_order": "none"}, "notes_on_the_results": {"notes": ["Aligned by the mean electrostatic potential, HSE06's valence-band top lies 0.18 eV below r²SCAN's, and its conduction-band bottom 0.07 eV above r²SCAN's, whose gap is 1.52 eV with the supercell's settings. These values leave out spin–orbit coupling, which narrows the ground state's gap by 0.13 eV. Unless it is said below, a deep level stays put while those edges move, so its depth changes by that edge's shift.", "The level (+1/−1) takes more than one electron at once, but there the charge 0 lies 0.08 eV higher with its hole self-trapped (and its self-interaction taken out), so near that a negative U isn't shown.", "At a charge of −1, it has 3 S at 2.02 Å, where B had 3 S at 1.82 Å. At a charge of +1, it has 3 S at 1.89 to 1.99 Å, where B had 3 S at 1.82 Å, and lies 0.4 Å off the site, and one Tl atom has moved 0.8 Å away from the defect's site, and two S have formed a bond of 2.16 Å.", "These further numbers aren't settled. The distortion that traps the hole costs 0.53 eV, so that its light would peak at 1.19 eV.", "With the Fermi level at the valence-band top, the formation energy is 1.20 eV at a charge of 0. By these runs that charge is never stable.", "With the Fermi level less than 0.52 eV below the conduction-band bottom its energy is below zero, so it would form until it had pushed the Fermi level back."]}, "run_times": {"this_property": ["Our DFT code, r²SCAN single point (14 atoms, 36 k-points): 4 s on 4 vCPUs (AMD EPYC).", "Our DFT code, r²SCAN single point (14 atoms, 120 k-points): 9 s on 16 vCPUs (Intel Xeon).", "Our DFT code, HSE06 single point with band energies (14 atoms, 32 k-points, bands at 6 k-points): 3.9 min on 16 vCPUs (Intel Xeon).", "Our DFT code, r²SCAN single point with band energies (14 atoms, 72 k-points, bands at 4 k-points): 10 s on 4 vCPUs (AMD EPYC).", "Our DFT code, r²SCAN DFPT Γ-point phonons, permittivity and Born charges with their ground state (14 atoms, 40 k-points, further k-points of its own for the field's response): 85 s on 16 vCPUs (AMD EPYC).", "Our DFT code, r²SCAN DFPT Γ-point phonons with their ground state (14 atoms, 168 k-points): 70 s on 16 vCPUs (AMD EPYC).", "pydefect, finite-size charge corrections, 11 runs: 2 to 4 s each on 4 vCPUs (AMD EPYC), summing to 30 s.", "Its runs, timed or not, include those on the perfect crystal, and any on an element, but not those behind its hull of competing phases."]}}